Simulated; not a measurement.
{"formula": "InGaSnF6", "space_group": "P3m1", "property": "dielectric response", "method": {"name": "r²SCAN perturbation theory for the field, and r²SCAN+rVV10 finite displacements for the vibrations, at 0 K", "program": "dft", "known_error": "In our tests against measurements, in r²SCAN, electronic permittivities of main-group and closed-shell compounds were typically 4% too high (65 crystals)."}, "notes": ["The indices and the reflectance, at normal incidence, hold well below the gap and above the vibrations, and the polarisability is by Clausius and Mossotti's relation. A single permittivity is a mean over directions, and the single index and the reflectance follow from the mean electronic permittivity. The principal indices are listed lowest first, and the birefringence is their spread.", "Tensors have x along a and y in the plane of a and b, and a Born tensor is that of the atom at its site's listed position, with a row for each direction of the field. An element's sites are numbered in the structure's order.", "The listed frequencies are harmonic, at Γ and transverse, with each degenerate set given once, and a negative one is imaginary. Stability away from Γ wasn't calculated.", "The values leave out spin–orbit coupling.", "The remaining notes are on the crystal's structure and ground state.", "The gap of a halide in r²SCAN+rVV10 is typically 25 to 35% too narrow, by our tests."], "caution": "Some of these results are doubtful; see the notes after them.", "structure": {"cell": {"a": 5.692, "c": 4.987}, "sites": [["In", "1a", 0, 0, 0], ["Ga", "1b", "1/3", "2/3", 0.4426], ["Sn", "1c", "2/3", "1/3", 0.5212], ["F", "3d", 0.174, 0.826, 0.6454], ["F", "3d", 0.4981, 0.5019, 0.2327]], "relaxed_in": "r²SCAN+rVV10", "starting_structure": "a calculated one from the Alexandria database"}, "values": {"static_permittivity": null, "electronic_permittivity": 3.16, "ionic_permittivity": null, "refractive_index": 1.78, "principal_refractive_indices": [1.729, 1.801, 1.801], "birefringence": 0.072, "reflectance_below_the_gap": 0.078, "electronic_polarisability_Å3_per_formula_unit": 14.0, "static_permittivity_tensor": null, "electronic_permittivity_tensor": [[3.24, 0, 0], [0, 3.24, 0], [0, 0, 2.99]], "born_charges_e": [{"site": "In", "mean": 1.94, "tensor": [[1.77, 0, 0], [0, 1.77, 0], [0, 0, 2.27]]}, {"site": "Ga", "mean": 3.31, "tensor": [[3.68, 0, 0], [0, 3.68, 0], [0, 0, 2.58]]}, {"site": "Sn", "mean": 3.09, "tensor": [[3.32, 0, 0], [0, 3.32, 0], [0, 0, 2.63]]}, {"site": "F1", "mean": -1.41, "tensor": [[-1.49, 0, 0.61], [0, -1.49, -0.35], [0.47, -0.27, -1.25]]}, {"site": "F2", "mean": -1.37, "tensor": [[-1.57, 0.23, -0.32], [0.23, -1.3, 0.19], [-0.15, 0.08, -1.24]]}], "infrared_active_frequencies_cm-1": [-24, 80, 90, 116, 119, 222, 241, 257, 273, 347, 370, 440, 484, 535], "permittivity_that_each_adds": null, "other_optical_frequencies_cm-1": [38, 204], "highest_polar_longitudinal_frequency_cm-1": 561}, "ground_state": {"method": "r²SCAN+rVV10", "program": "dft", "energy_above_hull_meV_per_atom": 80, "magnetic_order": "none"}, "notes_on_the_results": {"notes": ["The static permittivity is too unsure to count as a result. A polar vibration, at 24i cm⁻¹, is too near zero to tell whether the crystal would distort, since for such a vibration a real frequency under 27 cm⁻¹ can't be told from an imaginary one. From the electrons and the real vibrations alone, the static permittivity would be 12.1 in the plane of a and b and 8.68 along c, with a mean of 10.9. That leaves out a polar vibration that came out imaginary or at zero, so a real crystal's value may be far higher for a field along that vibration's dipole.", "The lowest optical vibration's kinetic energy is 69% F and 28% Sn, and the highest one's 96% F.", "By site, the lowest vibration's kinetic energy is 64% F1 and 28% Sn.", "The remaining notes are on the crystal's structure and ground state.", "The crystal's relaxation began in space group P3 with 9 atoms in the primitive cell, and ended within 0.03 Å of the higher symmetry of space group P3m1."]}, "run_times": {"this_property": ["r²SCAN+rVV10 finite-difference Γ-point phonons with their ground state (9 atoms, 80 k-points): 32 s on 16 vCPUs (Intel Xeon).", "r²SCAN DFPT permittivity and Born charges with their ground state (9 atoms, 80 k-points, further k-points of its own for the field's response): 10 s on 16 vCPUs (AMD EPYC).", "Together these used 11 vCPU-minutes."]}}